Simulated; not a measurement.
{"formula": "BaPb2F6", "space_group": "C2/m", "property": "relaxed structure and formation energy", "method": {"name": "r²SCAN", "program": "dft", "known_error": "On oxides and halides in our tests, it missed measured formation enthalpies by 0.07 eV per atom and volumes by 1% on average. Its competing phases and elements may have used any of our builds. Put on one zero, their energies agreed within 0.13 meV per atom in nine of ten, but about one magnetic run in fifty ended in another state."}, "notes": ["A learned potential took the relaxation's first steps, and DFT finished it. No distortion of lower symmetry was looked for, except any that an order of spins or orbitals brings, so the crystal may be unstable against one.", "The values with spin–orbit coupling rest on a further run, with no atom moved. All the others leave it out. In our tests on four compounds of Pb, formation energies lay 0.12 eV per atom below measured enthalpies on average without the coupling, and 0.03 below with it.", "The hull is built from a list of measured and predicted phases of these elements, in the same method. Most of those were relaxed by a learned potential and then loosely by DFT, which in a few left the potential's cell as it was.", "Without spin–orbit coupling, which lowers free atoms of Tl, Pb, Bi and Po, the cohesive energy is too high.", "A label such as F1 counts that element's sites, in the structure's order.", "The formation energy is relative to bcc Ba, fcc Pb and F₂ molecules.", "Our list of phases has no other structure of this formula, so none was compared.", "Without spin–orbit coupling, the gap in r²SCAN of a halide of Tl or Pb is typically about 10% too narrow.", "With spin–orbit coupling a gap in r²SCAN is usually too narrow, so it needn't be nearer the real one than the gap without."], "structure": {"cell": {"a": 12.828, "b": 4.463, "c": 8.21, "beta": 121.99}, "sites": [["Ba", "2a", 0, 0, 0], ["Pb", "4i", 0.1788, 0, 0.6232], ["F", "4i", 0.0226, 0, 0.7023], ["F", "4i", 0.2381, 0, 0.3665], ["F", "4i", 0.3659, 0, 0.9166]], "relaxed_in": "r²SCAN", "before_relaxation": {"source": "a calculated one from the Alexandria database", "space_group": "C2/m", "cell": {"a": 12.846, "b": 4.552, "c": 8.335, "beta": 121.78}, "sites": [["Ba", "2a", 0, 0, 0], ["Pb", "4i", 0.1791, 0, 0.6234], ["F", "4i", 0.0244, 0, 0.704], ["F", "4i", 0.242, 0, 0.3654], ["F", "4i", 0.3651, 0, 0.9161]]}}, "values": {"formation_energy_eV_per_atom": -2.998, "energy_above_hull_meV_per_atom": 101, "cohesive_energy_eV_per_atom": 4.44, "band_gap_eV": 4.31, "gap_is_direct": false, "least_direct_gap_eV": 4.34, "density_g_per_cm3": 5.55, "volume_Å3_per_atom": 22.15, "magnetic_order": "none", "formation_energy_with_spin_orbit_eV_per_atom": -2.916, "band_gap_with_spin_orbit_eV": 3.98, "least_direct_gap_with_spin_orbit_eV": 4.01, "dimensions_of_bonding": 3, "is_polar": false, "nearest_neighbours_Å": {"Pb–F": 2.33, "Ba–F": 2.61}, "neighbours": {"Ba": "8 F (2 at 2.61, 4 at 2.68 and 2 at 2.94 Å)", "Pb": "6 F at 2.33 to 2.59 Å", "F1": "2 Pb at 2.41 and 2.55 Å and 1 Ba at 2.61 Å", "F2": "3 Pb (2 at 2.46 and 1 at 2.59 Å) and 1 Ba at 2.94 Å", "F3": "1 Pb at 2.33 Å and 2 Ba at 2.68 Å"}, "shortest_distances_of_other_pairs_Å": {"Pb–Pb": 3.91}, "lowest_mixture_of_other_formulas": [{"formula": "PbF2", "space_group": "Fm-3m", "share_of_atoms": 0.667, "formation_energy_eV_per_atom": -2.557, "structure_is_from": "the Materials Project"}, {"formula": "BaF2", "space_group": "Fm-3m", "share_of_atoms": 0.333, "formation_energy_eV_per_atom": -4.183, "structure_is_from": "the Materials Project"}], "energy_above_that_mixture_meV_per_atom": 101}, "notes_on_the_results": {"notes": ["Through its 8 F, Ba shares edges with 2 Ba and 6 Pb, and corners with 2 Pb. Through its 6 F, Pb shares edges with 3 Ba and 3 Pb, and corners with 1 Ba and 2 Pb (Pb–F–Pb 131°).", "No moments survive from a start with parallel spins.", "The band gap is indirect, from a point near k = (0, 0.45, 0) to the zone-boundary point k = (0.5, 0.5, −0.5). The least direct gap lies at the zone-boundary point k = (0.5, 0.5, −0.5). Here k is in the reciprocal axes of the conventional cell."]}, "run_times": {"relaxation_and_ground_state": ["The learned potential PET-MAD, first guess at the structure, which DFT may not use (9 atoms): 10 s on 4 vCPUs (Intel Xeon).", "r²SCAN single point, 2 runs (9 atoms): 5 s (36 k-points) and 10 s (45 k-points, spin-polarised) on 4 vCPUs (Intel Xeon).", "r²SCAN relaxation (9 atoms, 45 k-points, 8 steps): 18 s on 4 vCPUs (Intel Xeon).", "r²SCAN relaxation (9 atoms, 200 k-points, 2 steps): 11 s on 16 vCPUs (Intel Xeon).", "r²SCAN single point with band energies, 2 runs (9 atoms, 45 k-points): 7 s (bands at 16 k-points) and 16 s (bands at 107 k-points) on 4 vCPUs (Intel Xeon).", "r²SCAN+SOC single point with band energies, 2 runs (9 atoms, 36 k-points): 7 s (bands at 13 k-points) and 9 s (with a search for the band edges over many further k-points) on 16 vCPUs (Intel Xeon).", "Together these used 12 vCPU-minutes."]}}